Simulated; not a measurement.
{"material": "Hf0.5Zr0.5O2 with La on 6.25% of the cation sites and compensating vacancies on 1.56% of the O sites, as a (001) film at -3% biaxial strain", "series": ["Hf0.5Zr0.5O2 with 2 X on cation sites and 1 anion vacancy, in a cell of 32 formula units, as a (001) film at -3% strain: the element X changes", "Hf0.5Zr0.5O2 with 2 La on cation sites and 1 anion vacancy, in a cell of 32 formula units, as a (001) film: the strain changes", "Fluorite oxides with 2 La on cation sites and 1 anion vacancy, in a cell of 32 formula units, as a (001) film at -3% strain: the host changes"], "method": "Plane-wave PAW DFT in our DFT code, with static nuclei, in a neutral periodic cell of 32 formula units, Hf15Zr15La2O63. Structures were searched with the learned potential PET-MAD, which also proposed the steps, and relaxed on r²SCAN+rVV10's forces at the k-point (¼, ¼, ¼). Values in r²SCAN, PBEsol and LDA are each relaxed again in that functional, on its own lattice, and HSE06's are single points on the r²SCAN+rVV10 structures. Energies, gaps and charges are taken on four k-points that include Γ, after a search for lower electronic states, which also tries spin in the main method, and in the others if the gap is narrow. A gap is between the last filled and the first empty level there, a defect's included. The smooth cutoff is centred at 570 eV, or 510 eV in HSE06. The film is a bulk cell with no surfaces, whose plane is held at this strain from the same composition's stress-free polar phase (positive is tensile). It can stretch and shear out of that plane. The polar phase's long axis is a, its polar and spacer layers alternate along b, and its polar axis is c. Space groups are those of the pure oxides. The starting state was tested for a plateau by relaxing its atoms further, towards 0.001 eV/Å, and then its cell if they moved, and any fall of over 0.5 meV per formula unit was kept. The reversed states and any minimum on a route weren't tested so. The cations are in one fixed quasi-random arrangement. Coordinations are Hoppe's effective ones, with their weighted bond lengths. The dopants' and vacancies' sites aren't searched again in the reversed state, so it can differ in energy. Uniform reversal is a climbing elastic band on which the rows of anions along c are held in step, as is the ions' net shift along a and b. The atoms are otherwise free. A barrier is its top over the starting state. That top wasn't tested for a second unstable direction, so a lower way may lie beside it. The polarisation is half the charge that a reversal moves along c, by Berry phases. Those phases, and the images' and the reversed state's energies, are at (¼, ¼, ¼). The steepest slope is the field along c at which the band's own path would run downhill throughout. Nothing is relaxed in a field, so it only estimates the intrinsic coercive field. Real films switch by nuclei and moving walls, at lower fields. The free path holds no atoms, and its barrier depends on the cell's size. It was searched with PET-MAD, on which its way between the saddles rests. The other methods have only the saddle that is highest in the main one.", "known_errors": ["The checks against measurements give mean differences, for r²SCAN+rVV10 unless another method is named. Our marks were set beforehand. A value's is in brackets, and changes between compositions or stresses have to be within 50% of their size, with 80% going the right way.", "The polarisation by the tetragonal route, against spontaneous ones inferred from Y-doped HfO2 films: 12% off on 3 values (mark 20%). This met our marks.", "That polarisation, against √3 times the remanent one of (111) HfO2 films with Ce, Y or Zr: 2.1 times as large on 5 values (mark 20%); the changes are 46% off; 2 of 2 go the right way. This missed our marks. A remanent value counts only the part of a film that is polar and switches.", "The steepest slope of a uniform reversal's energy against its polarisation, on the route where it's least, against the coercive fields along c of (111) HfO2 films with Ce, Y or Zr: 7.7 times as large on 5 values (mark 50%). This missed our marks. Films switch by nuclei and moving walls.", "Barriers have no measured values. Other dopants weren't checked, nor the effects of vacancies or strain.", "VASP's r²SCAN+rVV10 differs by 4% on 22 barriers (of 74 meV per formula unit on average).", "In undoped crystals, on 24 barriers (of 106 meV per formula unit on average), the differences from the RPA are 5% for r²SCAN+rVV10, 7% for r²SCAN, 5% for PBEsol, 9% for LDA and 12% for HSE06.", "The free path is searched twice, the second time harder, and the lower sound one is kept. ", "Our DFT code warns that the Berry phases' mesh is coarse, but 2×2×4 k-points changed 15 polarisations by 0.3% at most.", "Another quasi-random arrangement of the dopants changed 48 uniform barriers by 11% on average, and 37 meV per formula unit at most."], "doubts": ["Some of these results are doubtful; see the notes after them."], "starting_state": {"r²SCAN+rVV10": {"a_b_c_A": [5.123, 4.914, 5.223], "angles_deg": [89.8, 90.2, 90.0], "volume_per_cation_site_A3": 32.87, "by_element": {"La": {"coordination": 6.8, "bond_A": 2.395, "bader_charge_e": 2.13}, "Hf": {"coordination": 6.7, "bond_A": 2.11, "bader_charge_e": 2.72}, "Zr": {"coordination": 6.5, "bond_A": 2.118, "bader_charge_e": 2.67}, "O": {"coordination": 3.3, "bond_A": 2.117, "bader_charge_e": -1.35}}, "mean_anion_shifts_from_fluorite_A": {"tetragonal_along_a": 0.337, "polar_along_c": 0.31, "antipolar_along_c": 0.313}, "mean_stress_in_the_plane_GPa": -13.3}, "gap_eV": {"r²SCAN+rVV10": 4.19, "HSE06": 5.28}}, "uniform_reversal": {"by the tetragonal structure": {"motion": "The threefold oxygens go back through their fluorite sites, and the same layers end polar.", "barrier_meV_per_formula_unit": {"r²SCAN+rVV10": 67.6, "PBEsol": 55.9, "HSE06": 57.2}, "polarisation_uC_per_cm2": {"r²SCAN+rVV10": 54.4, "r²SCAN": 54.1, "PBEsol": 50.5}, "steepest_slope_as_a_field_there_and_back_MV_per_cm": {"r²SCAN+rVV10": [20.7, 13.9], "r²SCAN": [19.6, 12.7], "PBEsol": [19.2, 13.3]}, "reversed_state's_energy_meV_per_formula_unit": {"r²SCAN+rVV10": 53.9, "r²SCAN": 51.5, "PBEsol": 45.7}, "r²SCAN+rVV10": {"tetragonal_minimum": "a distorted one, in which only 42% of the Hf and Zr that could have eight bonds keep them", "anions'_mean_travel_against_the_cations_A": 0.548, "effective_charge_of_an_anion_over_that_travel_e": -2.07, "images": {"charge_switched_uC_per_cm2": [0.0, 6.7, 15.0, 27.2, 38.1, 49.2, 57.0, 61.1, 67.6, 77.0, 88.4, 94.4, 101.6, 105.3, 108.7], "energy_meV_per_formula_unit": [0.0, 18.5, 50.7, 62.8, 52.4, 24.7, 8.6, 16.7, 33.7, 55.5, 67.3, 64.0, 56.9, 59.4, 53.9], "largest_force_left_eV_per_A": 0.05}}, "top": {"r²SCAN+rVV10": {"a_b_c_A": [5.123, 4.914, 5.23], "angles_deg": [91.5, 90.0, 90.0], "volume_per_cation_site_A3": 32.9, "by_element": {"La": {"coordination": 7.6, "bond_A": 2.393, "bader_charge_e": 2.14}, "Hf": {"coordination": 6.4, "bond_A": 2.105, "bader_charge_e": 2.72}, "Zr": {"coordination": 6.6, "bond_A": 2.124, "bader_charge_e": 2.69}, "O": {"coordination": 3.3, "bond_A": 2.123, "bader_charge_e": -1.35}}, "mean_anion_shifts_from_fluorite_A": {"tetragonal_along_a": 0.24, "polar_along_c": -0.127, "antipolar_along_c": -0.108}, "mean_stress_in_the_plane_GPa": -14.8}, "gap_eV": {"r²SCAN+rVV10": 4.27, "HSE06": 5.41}}}, "with the layers changing roles": {"motion": "The spacer layers turn polar as the polar ones turn into spacers. Halfway is the Pbcn structure, or the tetragonal one where the antipolar shift vanishes.", "barrier_meV_per_formula_unit": {"r²SCAN+rVV10": 70.7, "r²SCAN": 69.0, "PBEsol": 60.7, "LDA": 55.5, "HSE06": 60.9}, "polarisation_uC_per_cm2": {"r²SCAN+rVV10": 58.8, "r²SCAN": 57.4, "PBEsol": 58.8, "LDA": 59.0}, "steepest_slope_as_a_field_there_and_back_MV_per_cm": {"r²SCAN+rVV10": [5.8], "r²SCAN": [11.3, 5.0], "PBEsol": [10.7, 4.4], "LDA": [10.9, 3.7]}, "reversed_state's_energy_meV_per_formula_unit": {"r²SCAN+rVV10": 49.1, "r²SCAN": 46.5, "PBEsol": 44.8, "LDA": 47.6}, "antipolar_shift_near_halfway_A": {"r²SCAN+rVV10": 0.03, "r²SCAN": 0.03, "PBEsol": 0.03, "LDA": 0.02}, "r²SCAN+rVV10": {"anions'_mean_travel_against_the_cations_A": 0.595, "effective_charge_of_an_anion_over_that_travel_e": -2.06, "images": {"charge_switched_uC_per_cm2": [0.0, 7.2, 14.8, 23.7, 34.1, 45.6, 56.7, 64.0, 76.4, 85.2, 98.0, 108.6, 117.6], "energy_meV_per_formula_unit": [0.0, 9.3, 27.8, 45.1, 53.4, 52.0, 51.3, 55.9, 66.4, 70.7, 63.8, 57.7, 49.1], "largest_force_left_eV_per_A": 0.04}}, "top": {"r²SCAN+rVV10": {"a_b_c_A": [5.123, 4.914, 5.213], "angles_deg": [89.8, 90.7, 90.0], "volume_per_cation_site_A3": 32.81, "by_element": {"La": {"coordination": 7.1, "bond_A": 2.37, "bader_charge_e": 2.12}, "Hf": {"coordination": 6.6, "bond_A": 2.11, "bader_charge_e": 2.72}, "Zr": {"coordination": 6.6, "bond_A": 2.121, "bader_charge_e": 2.68}, "O": {"coordination": 3.3, "bond_A": 2.123, "bader_charge_e": -1.35}}, "mean_anion_shifts_from_fluorite_A": {"tetragonal_along_a": 0.26, "polar_along_c": -0.112, "antipolar_along_c": 0.118}, "mean_stress_in_the_plane_GPa": -15.5}, "gap_eV": {"r²SCAN+rVV10": 4.0, "HSE06": 5.12}}}, "across the cation planes": {"motion": "The threefold oxygens go on through a plane of cations, by the Pbcm structure. That moves charge the opposite way to the other two routes.", "barrier_meV_per_formula_unit": {"r²SCAN+rVV10": 105.5, "r²SCAN": 114.3, "PBEsol": 104.0, "LDA": 103.5, "HSE06": 125.5}, "polarisation_uC_per_cm2": {"r²SCAN+rVV10": 62.5, "r²SCAN": 63.4, "PBEsol": 63.3, "LDA": 64.5}, "steepest_slope_as_a_field_there_and_back_MV_per_cm": {"r²SCAN+rVV10": [19.0, 16.5], "r²SCAN": [19.2, 17.0], "PBEsol": [19.2, 16.9], "LDA": [20.6, 18.1]}, "reversed_state's_energy_meV_per_formula_unit": {"r²SCAN+rVV10": 6.0, "r²SCAN": 5.8, "PBEsol": 5.3, "LDA": 5.1}, "r²SCAN+rVV10": {"anions'_mean_travel_against_the_cations_A": 0.667, "effective_charge_of_an_anion_over_that_travel_e": -1.95, "images": {"charge_switched_uC_per_cm2": [0.0, 6.4, 13.8, 21.3, 29.4, 38.3, 50.0, 54.9, 59.8, 62.7, 69.7, 80.5, 84.5, 93.4, 102.0, 110.5, 118.4, 125.0], "energy_meV_per_formula_unit": [0.0, 6.6, 28.5, 57.4, 80.9, 96.9, 105.1, 102.4, 95.5, 86.9, 90.0, 103.8, 101.8, 85.4, 58.2, 30.3, 11.7, 6.0], "largest_force_left_eV_per_A": 0.05}}, "top": {"r²SCAN+rVV10": {"a_b_c_A": [5.123, 4.914, 5.205], "angles_deg": [90.3, 90.1, 90.0], "volume_per_cation_site_A3": 32.75, "by_element": {"La": {"coordination": 6.3, "bond_A": 2.393, "bader_charge_e": 2.11}, "Hf": {"coordination": 6.3, "bond_A": 2.102, "bader_charge_e": 2.7}, "Zr": {"coordination": 6.3, "bond_A": 2.121, "bader_charge_e": 2.67}, "O": {"coordination": 3.1, "bond_A": 2.109, "bader_charge_e": -1.34}}, "mean_anion_shifts_from_fluorite_A": {"tetragonal_along_a": 0.38, "polar_along_c": 0.579, "antipolar_along_c": 0.586}, "mean_stress_in_the_plane_GPa": -8.8}, "gap_eV": {"r²SCAN+rVV10": 3.86, "HSE06": 4.95}}}}, "easiest_uniform_route": {"r²SCAN+rVV10": "by the tetragonal structure", "PBEsol": "by the tetragonal structure", "HSE06": "by the tetragonal structure"}, "lowest_free_path_found": {"search": "PET-MAD relaxed 14 paths, towards 3 reversed states. The one that was kept, by its r²SCAN+rVV10 top, began as the route across the cation planes, taken by single rows of oxygen. It has 7 high summits in PET-MAD, of which r²SCAN+rVV10 refined 1.", "barrier_meV_per_formula_unit": {"r²SCAN+rVV10": 23.6, "r²SCAN": 24.8, "PBEsol": 23.7, "LDA": 24.1, "HSE06": 28.0}, "PET-MAD": {"deepest_well_on_the_way_under_both_polar_states_meV_per_formula_unit": 28}, "r²SCAN+rVV10": {"barrier_eV_per_cell": 0.76, "barrier_over_the_lowest_uniform_one": 0.35, "rows_of_oxygen_at_the_top": {"under a fifth of the way": 7, "on their way": 1, "over four fifths of the way": 0}}, "top": {"r²SCAN+rVV10": {"a_b_c_A": [5.123, 4.914, 5.21], "angles_deg": [90.6, 90.0, 90.0], "volume_per_cation_site_A3": 32.79, "by_element": {"La": {"coordination": 6.1, "bond_A": 2.364, "bader_charge_e": 2.12}, "Hf": {"coordination": 6.6, "bond_A": 2.108, "bader_charge_e": 2.71}, "Zr": {"coordination": 6.5, "bond_A": 2.117, "bader_charge_e": 2.67}, "O": {"coordination": 3.3, "bond_A": 2.114, "bader_charge_e": -1.35}}, "mean_anion_shifts_from_fluorite_A": {"tetragonal_along_a": 0.348, "polar_along_c": 0.356, "antipolar_along_c": 0.363}, "mean_stress_in_the_plane_GPa": -13.3}, "gap_eV": {"r²SCAN+rVV10": 4.16, "HSE06": 5.25}}}, "changes": {"from": "Hf0.5Zr0.5O2 with La on 6.25% of the cation sites and compensating vacancies on 1.56% of the O sites, as a (001) film at 0% biaxial strain", "the barrier to uniform reversal by the tetragonal structure, in meV per formula unit": {"r²SCAN+rVV10": 10.8, "PBEsol": 4.3, "HSE06": 6.1, "methods_agree_on_the_sign": "yes among these, but there is no value in LDA"}, "the barrier to uniform reversal with the layers changing roles, in meV per formula unit": {"r²SCAN+rVV10": 16.0, "LDA": 11.9, "HSE06": 11.5, "methods_agree_on_the_sign": "yes among these, but there is no value in r²SCAN and PBEsol", "note": "The other case's record lists a doubt on this."}, "the barrier to uniform reversal across the cation planes, in meV per formula unit": {"r²SCAN+rVV10": -33.7, "r²SCAN": -35.9, "PBEsol": -37.0, "LDA": -35.0, "HSE06": -41.7, "methods_agree_on_the_sign": "yes"}, "the polarisation that reverses by the tetragonal structure, in μC/cm²": {"r²SCAN+rVV10": 7.7, "r²SCAN": 9.2, "PBEsol": 3.4, "methods_agree_on_the_sign": "yes among these, but there is no value in LDA"}, "the polarisation that reverses across the cation planes, in μC/cm²": {"r²SCAN+rVV10": -3.1, "r²SCAN": -3.6, "PBEsol": -2.6, "LDA": -1.2, "methods_agree_on_the_sign": "yes"}}, "r²SCAN+rVV10_structure_at_the_top_by_the_tetragonal_structure": {"cell_A": [[10.245, 0.0, 0.0], [0.0, 9.828, 0.0], [0.009, -0.275, 10.457]], "fractional_positions": {"La": "0.9943 0.0047 0.0246; 0.2586 0.4920 0.2695", "Hf": "0.9902 0.0079 0.5307; 0.0081 0.2520 0.7760; 0.9930 0.5018 0.5246; 0.0112 0.7500 0.2837; 0.2442 0.2488 0.5331; 0.2383 0.7404 0.5285; 0.5119 0.2525 0.2887; 0.4987 0.2622 0.7806; 0.5113 0.5117 0.0189; 0.4934 0.5100 0.5352; 0.5163 0.7391 0.2830; 0.7534 0.0166 0.7716; 0.7297 0.2493 0.0336; 0.7394 0.2469 0.5301; 0.7387 0.7510 0.0346", "Zr": "0.0122 0.2395 0.2838; 0.9938 0.5097 0.0248; 0.0081 0.7503 0.7744; 0.2506 0.9940 0.2812; 0.2587 0.0100 0.7774; 0.2371 0.2529 0.0197; 0.2510 0.5105 0.7814; 0.2487 0.7576 0.0241; 0.5077 0.9907 0.0057; 0.4881 0.0042 0.5255; 0.5098 0.7451 0.7740; 0.7560 0.0080 0.2816; 0.7632 0.5035 0.2772; 0.7622 0.5084 0.7794; 0.7407 0.7455 0.5308", "O": "0.1505 0.1241 0.1602; 0.1083 0.1062 0.4029; 0.1411 0.1127 0.6470; 0.1196 0.1306 0.8878; 0.0878 0.3608 0.1306; 0.1465 0.3533 0.4017; 0.0899 0.3600 0.6345; 0.1501 0.3747 0.8871; 0.1447 0.6158 0.1194; 0.1048 0.6166 0.3984; 0.1412 0.6072 0.6407; 0.1094 0.6230 0.8864; 0.1130 0.8588 0.1535; 0.1668 0.8544 0.3866; 0.0817 0.8546 0.6237; 0.1560 0.8686 0.8826; 0.3562 0.2851 0.1705; 0.3565 0.1297 0.4063; 0.3938 0.1305 0.6649; 0.3626 0.1247 0.9195; 0.4112 0.3746 0.4132; 0.3470 0.3789 0.6550; 0.3952 0.3794 0.9117; 0.4012 0.6357 0.1407; 0.3743 0.6431 0.4113; 0.3860 0.6342 0.6545; 0.3665 0.6305 0.8993; 0.3420 0.9278 0.1062; 0.4184 0.8967 0.3546; 0.3325 0.8955 0.6116; 0.4022 0.8842 0.8623; 0.6136 0.1165 0.1406; 0.6076 0.1063 0.3919; 0.6381 0.1139 0.6354; 0.6061 0.1249 0.8823; 0.5880 0.3731 0.1447; 0.6658 0.3515 0.3800; 0.5936 0.3654 0.6423; 0.6485 0.3766 0.8949; 0.6498 0.6168 0.1483; 0.6122 0.6008 0.3989; 0.6399 0.6159 0.6502; 0.6146 0.6252 0.8973; 0.5828 0.8545 0.1309; 0.6653 0.8494 0.3784; 0.5840 0.8611 0.6337; 0.6524 0.8764 0.8944; 0.8658 0.1494 0.1623; 0.8601 0.1378 0.4068; 0.8889 0.1412 0.6519; 0.8498 0.1526 0.8942; 0.8341 0.4013 0.1078; 0.9124 0.3956 0.3657; 0.8385 0.3967 0.6174; 0.9101 0.4028 0.8621; 0.8982 0.6316 0.1679; 0.8611 0.6345 0.4147; 0.8882 0.6354 0.6612; 0.8606 0.6416 0.9162; 0.8363 0.8845 0.1368; 0.9154 0.8998 0.3700; 0.8284 0.9048 0.6086; 0.8946 0.8945 0.8471"}}, "notes_on_the_results": {"doubts": ["In LDA, the reversed state of the route by the tetragonal structure relaxed to a structure nearer to the tetragonal phase. It ended 0.23 Å rms from the pure tetragonal phase, with 1 atom over 0.7 Å from its sites, and 20% of the way to the antipolar phase.", "In PET-MAD the free path passes through a structure 28 meV per formula unit below both polar states. The barrier that is given counts from the start, and the climb out of that structure is larger."]}, "run_times": ["tighter r²SCAN+rVV10 relaxations of the phases in our DFT code, 6 runs (95 atoms): 87 to 269 s each on 8 vCPUs (Intel Xeon).", "one route's r²SCAN+rVV10 relaxations and elastic bands in our DFT code, with starts and steps from PET-MAD, 4 runs (95 atoms): 823 to 2,640 s each on 8 vCPUs (AMD EPYC, Intel Xeon).", "a search for paths with PET-MAD, and its r²SCAN+rVV10 saddles in our DFT code, 2 runs (95 atoms): 1,877 to 1,934 s each on 16 vCPUs (AMD EPYC).", "r²SCAN+rVV10 single points in our DFT code, with a search for lower electronic states and Bader charges (95 atoms): 2,058 s on 8 vCPUs (Intel Xeon).", "the phases, bands and saddle relaxed again in r²SCAN, in our DFT code, with steps from PET-MAD (95 atoms): 2,494 s on 8 vCPUs (Intel Xeon).", "tighter r²SCAN relaxations of the phases in our DFT code (95 atoms): 736 s on 8 vCPUs (Intel Xeon).", "r²SCAN single points in our DFT code, with a search for lower electronic states (95 atoms): 554 s on 8 vCPUs (AMD EPYC).", "the phases, bands and saddle relaxed again in PBEsol, in our DFT code, with steps from PET-MAD (95 atoms): 3,683 s on 8 vCPUs (AMD EPYC).", "tighter PBEsol relaxations of the phases in our DFT code (95 atoms): 303 s on 8 vCPUs (Intel Xeon).", "PBEsol single points in our DFT code, with a search for lower electronic states (95 atoms): 224 s on 8 vCPUs (AMD EPYC).", "the phases, bands and saddle relaxed again in LDA, in our DFT code, with steps from PET-MAD (95 atoms): 2,489 s on 8 vCPUs (AMD EPYC).", "tighter LDA relaxations of the phases in our DFT code (95 atoms): 347 s on 8 vCPUs (Intel Xeon).", "LDA single points in our DFT code, with a search for lower electronic states (95 atoms): 208 s on 8 vCPUs (Intel Xeon).", "HSE06 single points in our DFT code, with a search for lower electronic states (95 atoms): 3,288 s on 16 vCPUs (Intel Xeon).", "r²SCAN+rVV10 single points in our DFT code, with a search for lower electronic states and Berry phases (95 atoms): 3,233 s on 8 vCPUs (Intel Xeon).", "r²SCAN single points in our DFT code, with a search for lower electronic states and Berry phases (95 atoms): 1,847 s on 8 vCPUs (AMD EPYC).", "PBEsol single points in our DFT code, with a search for lower electronic states and Berry phases (95 atoms): 705 s on 8 vCPUs (AMD EPYC).", "LDA single points in our DFT code, with a search for lower electronic states and Berry phases (95 atoms): 397 s on 8 vCPUs (AMD EPYC).", "HSE06 single points in our DFT code, with a search for lower electronic states (95 atoms): 14 s on one H100."]}